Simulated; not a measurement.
{"formula": "Sc2TaAl9", "space_group": "P4/mmm", "property": "Bader charges", "method": {"name": "r²SCAN, with Bader's analysis of the density", "program": "our DFT code", "known_error": "In our tests on over 100 crystals, our DFT code's and VASP's mean charges of an element differed by 0.01 e in the median, and by about 0.3 e at most, in perchlorates, where our DFT code's match a calculation with all the electrons."}, "notes": ["Sites are numbered by element in the order of the structure's list, and are given only where an element's atoms differ by 0.05 e or more.", "A Bader charge is not an oxidation state: in a salt it's usually smaller, and in an alloy it also counts how the atoms share the space.", "Our own script averages the atoms' charges, and gives any maximum of the density on a bond between two like atoms of a non-metal or metalloid to those atoms.", "Electrons between the atoms, as in an electride, count as an atom's unless the density has a maximum there.", "The values leave out spin–orbit coupling."], "values": {"mean_charges_e": {"Sc": 1.25, "Ta": -1.05, "Al": -0.16}, "charges_of_unlike_sites_e": {"Al1": 0.29, "Al2": -0.41, "Al3": -0.41, "Al4": -0.03}, "mean_basin_volumes_Å3": {"Sc": 11.5, "Ta": 23.9, "Al": 16.9}}, "structure": {"cell": {"a": 4.049, "c": 12.123}, "sites": [["Sc", "2g", 0, 0, 0.3302], ["Ta", "1a", 0, 0, 0], ["Al", "1c", 0.5, 0.5, 0], ["Al", "2e", 0, 0.5, 0.5], ["Al", "2h", 0.5, 0.5, 0.3301], ["Al", "4i", 0, 0.5, 0.1615]], "relaxed_in": "r²SCAN", "starting_structure": "a calculated one from the Alexandria database"}, "ground_state": {"method": "r²SCAN", "program": "our DFT code", "energy_above_hull_meV_per_atom": 57, "magnetic_order": "none"}, "run_times": {"this_property": ["Our DFT code, r²SCAN single point with Bader charges (12 atoms, 432 k-points): 55 s on 4 vCPUs (AMD EPYC)."]}}